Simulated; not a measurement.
{"step": "Ru(cyclo[CH2CHCHCHCHCH])* → Ru* + cyclo[CH2CHCHCHCHCH]*", "face": "CsCl-type RuSi(110)", "about": "Part of a network of reactions for the thermal atomic layer deposition of RuSi on itself. The slab was cut from the crystal at rev-vdW-DF2's lattice (a = 2.931 Å), and is 6.3 Å thick, with its lowest 50% of atoms held and Ru and Si outermost. In rev-vdW-DF2 it had the lowest surface energy of 8 endings of 5 low-index faces that aren't polar, each in its smallest cell, at chemical potentials midway between those of the film's equilibria with its two neighbouring solids. In rev-vdW-DF2's tests of this slab with Cl, CO and an adatom, a finer k-mesh than the energies' moved an energy of adsorption by up to 0.03 eV (1.5%), a wider cell (where the site was the same) by 0.02 eV (1.1%), and more held layers by 0.04 eV (2.2%), where the percentages are of those energies' mean size. The film is taken to be this form of the crystal, though it may grow in another, or be amorphous.", "method": "Plane-wave PAW DFT in our DFT code. rev-vdW-DF2 made the structures and vibrations, from starts that learned potentials proposed, and r²SCAN+rVV10, optB88-vdW and RPBE are single points on those structures. optB88-vdW is close kin to rev-vdW-DF2, so their agreement shows little, and RPBE has no dispersion, so it binds large fragments too weakly. A star marks what is adsorbed. Each fragment is alone in its cell on a clean face, where a film that grows is crowded and rough. Energies are electronic, with no zero-point energy unless they say so. The slab is Ru32Si32, with its lowest 32 atoms held, in a cell of 0.97 nm² by 25 Å, with a dipole correction. Its k-mesh is 2×2 shifted for structures and 3×3 for energies, which are extrapolated from a Gaussian smearing of 0.2 eV. Each energy had a search for lower electronic states. rev-vdW-DF2's also tested for a magnet, and the other methods have spin only where it found one. Wavenumbers are with the slab held still, so by the reduced mass the stretch of a bond to one of its atoms is too low, by up to about half where that atom is much the lighter. Reactants and products are each at their lowest found, and apart, from runs that aren't among those timed here. Atoms count as bonded within 1.22 times the sum of their covalent radii plus 0.1 Å, and hollows of different stacking aren't told apart.", "search": "The learned potential PET-MAD began 64 scans, and refined the lowest. Another learned potential climbed from 32 copies of the lowest tops. DFT tried 2 of the lowest paths, and a lower one may exist. Moves between sites and conformers are taken to be faster than the step. One calculator jumped between all these structures, which is the likely cause of any warning on its trajectory's energy.", "known_errors": ["Against 15 barriers of small molecules on Ru, Rh, Ir and NiAl, derived from measurements (three are those of functionals that match molecular beams, one of them RPBE), the mean absolute error was 0.41 eV (46% of the mean size) in rev-vdW-DF2, 0.50 (55%) in r²SCAN+rVV10, 0.35 (39%) in optB88-vdW and 0.16 (18%) in RPBE. On average rev-vdW-DF2 put the 7 from the gas 0.56 eV (77%) too low, the 5 splittings on the surface 0.29 eV (31%) too low and the 3 recombinations 0.28 eV (22%) too high. In rev-vdW-DF2, 29 differences between them of over 0.2 eV (0.87 on average) were 58% off, and 86% had the right sign. So rev-vdW-DF2 missed our pass mark (0.2 eV and 25%, with differences under 50% off and 85% right in sign). RPBE met it. Trends between faces are barely tested. No measured case had a halogen, a precursor or a large ligand, or was on Mo or a silicide.", "In all 26 whole reactions that were checked against tabulated enthalpies (of metal halides, carbonyls and RuO₄), all four methods put the way from the gaseous precursor to the film too far uphill, by a mean 1.6 to 1.9 eV a molecule (47% to 57% of the mean size). Their spread doesn't show this error, and how it's shared among the steps is unknown.", "A random 162 steps were searched again on PET-MAD alone, about three times as hard and from another seed. In rev-vdW-DF2 its top was over 0.1 eV lower (about 14% of a typical barrier) in 24, and that much higher in 11. Only 10 of the lower ones were converged saddles that lead to the products, and those were at most 0.5 eV lower.", "As a test of the program alone, VASP made r²SCAN+rVV10 single points on the same structures for 1099 steps of smaller fragments without spin. Its barriers differed from our DFT code's by a mean 0.004 eV (0.6% of their mean size), and by at most 0.03."], "outcome": "The top is a saddle that was converged on DFT's forces, with a negative curvature along its mode. DFT relaxations from its two sides gave the structures before and after it. Those could stop at 0.05 eV/Å, so either may be a shelf and no true minimum. It's the highest point of a path of several stages, not all of which DFT followed.", "top_above_the_reactants_eV": {"rev-vdW-DF2": 1.92, "r²SCAN+rVV10": 1.97, "optB88-vdW": 1.77, "RPBE": 2.35, "range": "0.58 eV, 29% of their mean size (0.20 eV without RPBE)"}, "reaction_energy_eV": {"rev-vdW-DF2": 1.1, "r²SCAN+rVV10": 1.04, "optB88-vdW": 1.13, "RPBE": 1.6, "range": "0.56 eV, 46% of their mean size (0.09 eV without RPBE)", "signs": "agree"}, "rates": {"about": "By transition-state theory, at kT/h over the highest in free energy of the top and the two sides, with no tunnelling, diffusion or count of equivalent paths. Where two fragments meet, a constant is per site, and is to be multiplied by both coverages. The adsorbate's atoms vibrate harmonically on a rigid slab, with imaginary modes and those under 50 cm⁻¹ raised to that, which understates the entropy of what is loosely bound.", "°C": [200, 300, 400], "forward": {"rev-vdW-DF2_zero_point_change_to_the_top_eV": -0.07, "rev-vdW-DF2_prefactor_over_the_top_at_300_°C_per_s": "6.1e+11", "log10_rate_constant_per_s": {"rev-vdW-DF2": [-8.0, -4.5, -2.1], "r²SCAN+rVV10": [-8.5, -4.9, -2.4], "optB88-vdW": [-6.4, -3.2, -1.0], "RPBE": [-12.5, -8.3, -5.3], "range": [6.1, 5.1, 4.3], "range_without_RPBE": [2.1, 1.7, 1.4]}}, "backward": {"rev-vdW-DF2_zero_point_change_to_the_top_eV": -0.07, "rev-vdW-DF2_prefactor_over_the_top_at_300_°C_per_s": "8.3e+12", "log10_rate_constant_per_s": {"rev-vdW-DF2": [4.8, 6.3, 7.3], "r²SCAN+rVV10": [3.7, 5.3, 6.5], "optB88-vdW": [6.7, 7.8, 8.6], "RPBE": [5.6, 6.9, 7.8], "range": [3.0, 2.5, 2.1], "range_without_RPBE": [3.0, 2.5, 2.1]}}}, "in_rev-vdW-DF2": {"apart": {"Ru(cyclo[CH2CHCHCHCHCH])*": "Ru to 2 Ru and 2 Si", "Ru*": "Ru to 2 Ru and 2 Si", "cyclo[CH2CHCHCHCHCH]*": "C to 1 Ru (×4); C to 1 Si"}, "along_the_path": {"before": {"eV_against_the_top_on_the_structures_mesh": -0.15, "parting_Ru1–C11_Å": 2.1, "bonded": "Ru to 2 Ru and 2 Si; C to 1 Si; C to 1 Ru"}, "top": {"eV_against_the_top_on_the_structures_mesh": 0.0, "parting_Ru1–C11_Å": 2.33, "bonded": "Ru to 2 Ru and 2 Si; C to 1 Si; C to 1 Ru"}, "after": {"eV_against_the_top_on_the_structures_mesh": -0.17, "parting_Ru1–C11_Å": 3.3, "bonded": "Ru to 2 Ru and 2 Si; C to 1 Si; C to 1 Ru (×2)"}}, "at_the_top": {"bonds_to_the_slab_Å": {"Ru1–Si(s)": [2.23, 2.39], "Ru1–Ru(s)": [2.46, 2.95], "C6–Si(s)": [2.01], "C13–Ru(s)": [2.35]}, "own_bonds_Å": {"C2–C4": 1.36, "C4–C6": 1.47, "C6–C8": 1.53, "Ru1–C11": 2.33, "C8–C11": 1.51, "C2–C13": 1.46, "C11–C13": 1.43}, "bader_charge_e": -1.09, "bader_charges_e": {"Ru1": -0.42, "C2": -0.04, "C4": -0.05, "C6": -0.49, "C8": 0.02, "C11": -0.18, "C13": -0.09}, "work_function_eV": {"clean": 5.14, "with_it": 4.18}, "d_band_centre_of_the_bonded_atoms_when_clean_eV": -1.33, "moment_of_the_cell_μB": 0.91, "largest_move_of_a_slab_atom_Å": 0.62, "wavenumbers_cm-1": "36i 96 98 124 142 187 194 229 292 334 415 520 561 581 715 768 830 832 873 909 927 949 962 1026 1049 1127 1128 1156 1224 1278 1317 1352 1374 1397 1547 2685 2744 2868 2988 3058 3074 3089", "structure_Å": "Ru1 0.00 0.00 1.48; C2 -4.43 -0.97 2.89; H3 -5.23 -1.67 3.13; C4 -4.60 0.37 3.03; H5 -5.54 0.79 3.37; C6 -3.50 1.26 2.60; H7 -3.62 2.30 2.95; C8 -2.15 0.68 3.00; H9 -1.33 1.38 2.68; H10 -2.05 0.63 4.11; C11 -1.99 -0.73 2.47; H12 -1.10 -1.31 2.82; C13 -3.18 -1.51 2.38; H14 -3.07 -2.60 2.45; Si(s) 1.53 1.35 0.24; Si(s) -0.32 -1.47 -0.16; Ru(s) -1.26 1.32 -0.17; Ru(s) 2.17 -1.18 -0.12; Si(s) -3.69 1.33 0.60; Ru(s) -2.87 -1.15 0.08"}}, "run_times": ["a search for a fragment's poses with the learned potential PET-MAD (78 atoms): 344 s on 16 vCPUs (AMD EPYC).", "a search for a step's saddles with the learned potential PET-MAD (78 atoms): 2,532 s on 16 vCPUs (AMD EPYC).", "rev-vdW-DF2 search for a saddle and its ends in our DFT code, with the learned potential PET-MAD choosing the steps, 2 runs (78 atoms): 663 to 4,329 s each on 16 vCPUs (AMD EPYC).", "rev-vdW-DF2 relaxation of a slab in our DFT code (64 atoms): 22 s on 16 vCPUs (AMD EPYC).", "rev-vdW-DF2 single point on a slab in our DFT code, with a search for lower electronic states, 3 runs (64 to 78 atoms): 13 to 271 s each on 16 vCPUs (AMD EPYC, Intel Xeon).", "r²SCAN+rVV10 single point on a slab in our DFT code, with a search for lower electronic states, 2 runs (64 to 78 atoms): 79 to 979 s each on 16 vCPUs (AMD EPYC, Intel Xeon).", "optB88-vdW single point on a slab in our DFT code, with a search for lower electronic states, 2 runs (64 to 78 atoms): 22 to 158 s each on 16 vCPUs (AMD EPYC).", "RPBE single point on a slab in our DFT code, with a search for lower electronic states, 2 runs (64 to 78 atoms): 19 to 223 s each on 16 vCPUs (AMD EPYC, Intel Xeon).", "searches for saddles and their ends with a learned potential, and not DFT (78 atoms): 29 s on one shared H100.", "rev-vdW-DF2 force constants of an adsorbate by finite differences in our DFT code, 3 runs (78 atoms): 436 to 1,984 s each on 16 vCPUs (AMD EPYC, Intel Xeon)."]}